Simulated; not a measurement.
{"formula": "HfCu4Si2", "space_group": "P4_2/mnm", "property": "relaxed structure and formation energy", "method": {"name": "r²SCAN", "program": "dft", "known_error": "On alloys and other crystals with few anions or none in our tests, it missed measured formation enthalpies by 0.05 eV per atom and volumes by 1.5% on average. Its competing phases and elements may have used any of our builds. Put on one zero, their energies agreed within 0.13 meV per atom in nine of ten, but about one magnetic run in fifty ended in another state."}, "notes": ["A learned potential took the relaxation's first steps, and DFT finished it. No distortion of lower symmetry was looked for, except any that an order of spins or orbitals brings, so the crystal may be unstable against one.", "The values with spin–orbit coupling rest on a further run, with no atom moved. All the others leave it out.", "The hull is built from a list of measured and predicted phases of these elements, in the same method. Most of those were relaxed by a learned potential and then loosely by DFT, which in a few left the potential's cell as it was.", "In our tests the cohesive energies of 22 transition metals missed by 0.4 eV per atom on average, and a compound carries its elements' errors in proportion.", "The states at the Fermi level are averaged over about 0.1 eV.", "The formation energy is relative to hcp Hf, fcc Cu and diamond Si.", "Our list of phases has no other structure of this formula, so none was compared."], "structure": {"cell": {"a": 7.002, "c": 3.787}, "sites": [["Hf", "2a", 0, 0, 0], ["Cu", "8i", 0.1559, 0.5939, 0], ["Si", "4f", 0.2858, 0.2858, 0]], "relaxed_in": "r²SCAN", "before_relaxation": {"source": "a calculated one from the Alexandria database", "space_group": "P4_2/mnm", "cell": {"a": 7.084, "c": 3.8}, "sites": [["Hf", "2a", 0, 0, 0], ["Cu", "8i", 0.1576, 0.5927, 0], ["Si", "4f", 0.286, 0.286, 0]]}}, "values": {"formation_energy_eV_per_atom": -0.333, "energy_above_hull_meV_per_atom": 0, "cohesive_energy_eV_per_atom": 4.8, "band_gap_eV": 0.0, "states_at_fermi_level_per_eV_per_atom": 0.32, "unenhanced_sommerfeld_coefficient_mJ_per_K2_per_mol_of_atoms": 0.77, "density_g_per_cm3": 8.74, "volume_Å3_per_atom": 13.26, "magnetic_order": "none", "formation_energy_with_spin_orbit_eV_per_atom": -0.331, "band_gap_with_spin_orbit_eV": 0.0, "states_at_fermi_level_with_spin_orbit_per_eV_per_atom": 0.32, "dimensions_of_bonding": 3, "is_polar": false, "nearest_neighbours_Å": {"Cu–Si": 2.34, "Hf–Si": 2.83}, "neighbours": {"Hf": "6 Si (2 at 2.83 and 4 at 2.84 Å), 12 Cu (4 at 3.05 and 8 at 3.13 Å) and 2 Hf at 3.79 Å", "Cu": "3 Si (1 at 2.34 and 2 at 2.36 Å), 6 Cu (1 at 2.48, 1 at 2.55 and 4 at 2.61 Å) and 3 Hf (1 at 3.05 and 2 at 3.13 Å)", "Si": "6 Cu (2 at 2.34 and 4 at 2.36 Å) and 3 Hf (1 at 2.83 and 2 at 2.84 Å)"}, "shortest_distances_of_other_pairs_Å": {"Si–Si": 3.79}, "lowest_mixture_of_other_formulas": [{"formula": "Cu4Si", "space_group": "P2_13", "share_of_atoms": 0.519, "formation_energy_eV_per_atom": -0.081, "structure_is_from": "our own calculations"}, {"formula": "HfCuSi", "space_group": "Pnma", "share_of_atoms": 0.312, "formation_energy_eV_per_atom": -0.64, "structure_is_from": "the Materials Project"}, {"formula": "Hf3Cu4Si6", "space_group": "I4/mmm", "share_of_atoms": 0.169, "formation_energy_eV_per_atom": -0.461, "structure_is_by_analogy": true}], "energy_above_that_mixture_meV_per_atom": -14}, "notes_on_the_results": {"notes": ["The relaxed crystal is itself among the listed phases, one from Alexandria.", "No lower state came from starting with parallel or opposed spins."]}, "run_times": {"relaxation_and_ground_state": ["The learned potential PET-MAD, first guess at the structure, which DFT may not use (14 atoms): 17 s on 4 vCPUs (AMD EPYC).", "r²SCAN single point, 10 runs: from 7 s (14 atoms, 180 k-points, light settings) to 1.9 min (28 atoms, 96 k-points, spin-polarised, light settings) on 4 vCPUs, summing to 6.7 min.", "r²SCAN single point, 3 runs (spin-polarised, light settings): from 14 s (14 atoms, 225 k-points) to 20 s (28 atoms, 96 k-points) on 16 vCPUs (AMD EPYC), summing to 49 s.", "r²SCAN relaxation, 2 runs (14 atoms, 4 steps): 34 s (450 k-points) and 37 s (192 k-points) on 4 vCPUs (Intel Xeon).", "r²SCAN single point with band energies (14 atoms, 224 k-points, bands at 138 k-points): 9 s on 16 vCPUs (AMD EPYC).", "r²SCAN single point with density of states (14 atoms, 108 k-points, 864-point k-mesh for the density of states): 6 s on 16 vCPUs (AMD EPYC).", "r²SCAN+SOC single point with density of states (14 atoms, 108 k-points, 864-point k-mesh for the density of states): 57 s on 16 vCPUs (Intel Xeon).", "Together these used 65 vCPU-minutes."]}}